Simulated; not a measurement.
{"formula": "Na5Sn2", "space_group": "R-3m", "property": "optical response and colour of a metal", "method": {"name": "r²SCAN", "program": "dft", "known_error": "In our tests on 21 metals, its reflectance near 633 nm missed the measured one by 4 percentage points in the median, but by 19 to 28 in copper, TiN and AuAl₂, and in an earlier test by 38 in VN."}, "notes": ["The spectrum is that of independent particles, without local fields or spin–orbit coupling. The free electrons' damping isn't calculated, but taken as 0.1 eV. The transitions between bands are smeared by 0.1 eV, and their lifetimes, which would smooth peaks and dips, are left out.", "A reflectance is a flat surface's at normal incidence, and the colour is that of its mirror reflection in daylight. They and ε are means over polarisations. The film is free-standing and has that mean ε, and the sunlight is AM1.5G. The sphere is far smaller than the wavelength, and a value for a range is a mean over photon energy.", "The lowest plasmon is taken as the first energy at which ε₁ rises through zero with an ε₂ under 2, or under 5 if that zero is sharp. The strongest peak of energy loss can lie far higher. Over 8 eV ε₁ often grazes zero, so the plasmon can be many eV wide, and another zero could have counted. Its energy hasn't been tested against measurement."], "values": {"unscreened_plasma_energy_of_free_electrons_eV": 2.85, "least_unscreened_plasma_energy_over_polarisations_eV": 2.35, "polarisation_of_plasmon_and_onset": "across c", "lowest_plasmon_eV": 9.74, "interband_onset_eV": null, "reflectance_percent": {"450 nm": 60, "550 nm": 49, "633 nm": 39, "650 nm": 38}, "permittivity_at_633_nm": {"ε1": 13, "ε2": 17}, "interband_ε2": {"0.5 eV": 10, "0.75 eV": 10, "1 eV": 10, "1.25 eV": 13, "1.5 eV": 9.2, "2 eV": 18, "3 eV": 12, "5 eV": 2.8}, "colour_CIELAB": {"L*": 75, "a*": -3, "b*": -12, "C*": 12}, "sunlight_absorbed_by_an_opaque_piece_percent": 55, "daylight_through_a_10_nm_film_percent": 24, "width_of_hyperbolic_range_eV": 0.0, "absorption_of_a_small_sphere_in_water_um2_per_um3": {"400 to 700 nm": 11, "700 to 1350 nm": 8.3}, "mean_interband_ε2_from_800_to_2500_nm": 11}, "structure": {"cell": {"a": 5.412, "c": 22.233}, "sites": [["Na", "3a", 0, 0, 0], ["Na", "6c", 0, 0, 0.1452], ["Na", "6c", 0, 0, 0.2874], ["Sn", "6c", 0, 0, 0.433]], "relaxed_in": "r²SCAN", "starting_structure": "a calculated one from the Materials Project"}, "ground_state": {"method": "r²SCAN", "program": "dft", "energy_above_hull_meV_per_atom": 0, "magnetic_order": "none"}, "notes_on_the_results": {"notes": ["The free electrons' plasma energy is 2.85 eV (3.1 across c and 2.4 along c). The plasmon is given for light polarised across c, where the crystal conducts best. That polarisation's ε₁ first rises through zero at 1.15 eV, but with an ε₂ of 8.2 that is too damped to count as a plasmon. The lowest zero that is sharp, or has little loss, is the plasmon at 9.74 eV.", "Up to 8 eV, the mean ε₂ of the transitions between bands has local peaks of 13 at 1.2 eV and 20 at 2.6 eV. For light polarised across c, the ε₂ of the transitions between bands is already over 1 at 0.3 eV, the lowest energy that is looked at, so no onset is given. A clear window, in which it stays under 1 just above the plasmon, is looked for only where the plasmon lies under 5 eV.", "At 633 nm, by axis, ε is 8.6 + 5.6i across c and 22 + 39i along c. Depending on the polarisation, it reflects 29% across c and 59% along c, a contrast of 30 points.", "Between 0.5 and 5 eV, a small sphere of it in water absorbs with its most prominent peak at 1.34 eV, where its cross-section for each volume is 11 μm² per μm³ and ε is 1.0 + 5.8i for the polarisation that absorbs most. By 5 eV that cross-section has risen further, to 187. The sphere's plasmon needs ε₁ near −3.5 and a small ε₂.", "From 0.43 eV to 1.15 eV, ε₁ is negative for one polarisation and positive for another, and that is the widest of several such stretches. But to count as hyperbolic it has to be larger in size than ε₂ in both, and no such range is 0.05 eV wide. Within that stretch it comes nearest at 0.50 eV, where ε is −19 + 21i across c and 8.1 + 8.3i along c."]}, "run_times": {"this_property": ["r²SCAN single point with independent-particle optics (7 atoms, 320 k-points, 52 empty bands): 15 min on 4 vCPUs (Intel Xeon)."]}}